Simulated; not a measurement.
{"material": "Nb(110) on MgAl₂O₄(001) (spinel structure)", "family": "metal films on oxides and halides", "design": {"metal": "Nb(110)", "substrate": "MgAl2O4(001)"}, "interface": "Nb(110) on MgAl₂O₄(001) (spinel structure)", "metal_structure": "bcc", "model": "A clean film on a clean face, at 0 K. It is strained to a common cell with at least six of its atoms to a layer, and never to a smaller one or a multiple of that, even where the two lattices match, so it usually meets the face at many different sites. The work of adhesion is the work to part them, or twice the metal's surface energy if that is less. The contact angle follows from it by the Young–Dupré equation.", "method": "r²SCAN+rVV10 with PAW at 450 eV, in the DFT code. The learned potential PET-MAD searched for the face's reconstruction and the film's placing, and DFT relaxed the lowest that it found, with the ceramic's lower half held and the film's outer layers rigid. There is no dipole correction. Each material's crystal and surface energy, and an insulator's band edges, were calculated once beforehand, and aren't among this design's timed runs.", "check_against_measurements": {"summary": "The work of adhesion was compared with published wetting, mostly read at second hand (Harding 1970, Ogino 1973, Li 1992, Gladkikh 2015, and others). Nearly all is of liquid drops, whose works were divided by 0.78, the median ratio of the liquids' measured tensions to the calculated surface energies. On 46 pairs, changes were 0.73 J/m² off, against 0.84 for predicting none, but changes of substrate alone were no better than predicting none, and Fe, Co and Ni on silica came out about 1 J/m² too low. So the least change is supported only for a change of metal. A single contact angle, fitted to all pairs, does better, at 0.60. Pairs that reacted in the laboratory were left out, though some are allowed here, such as Ti on MgO. The angle was not scored, and the height and the barrier are unchecked. Three pairs that were found later, on Y₂O₃ and BaTiO₃, were missed by 0.4 to 0.6 J/m², and leave those figures nearly as they are. Only 16 of the listed crystals were compared, so the rest are unchecked, as are films of Sb, Bi and compounds.", "properties": {"work of adhesion": {"bar": "missed, with an error in a change of 0.73 J/m² where at most 0.45 was allowed, and 73% of signs right where 80% were needed", "least_change_taken_as_resolved": "0.8 J/m²"}}, "failed": {"a work of adhesion's change between two substrates": "an error in a change of 0.68 J/m², against a bar of 0.45 and 0.60 for predicting no change"}}, "known_limit": "The work to part is the strained film's, while the metal's surface energy is the unstrained one. The contact angle, the cap on the work of adhesion and any interface energy therefore mix the two, and may be biased where the strain changes the film's area by over 5%, as it does in this cell. The size of that bias wasn't calculated.", "warnings": ["This face is polar, so half of its outermost plane was moved to the slab's other side. A real one may be compensated otherwise."], "work_of_adhesion_J_per_m2": 0.99, "work_to_part_J_per_m2": 0.99, "work_to_part_before_sides_relax_J_per_m2": 1.6, "work_to_part_by_PET_MAD_J_per_m2": 0.74, "given_back_as_sides_relax_J_per_m2": {"film": 0.36, "ceramic": 0.25}, "contact_angle_degrees": 127, "metal_surface_energy_J_per_m2": 2.48, "ceramic_surface_energy_mean_of_both_faces_J_per_m2": 1.57, "first_layer_above_highest_ceramic_atom_angstrom": 2.39, "first_layer_to_nearest_ceramic_atom": {"Nb–Mg": {"least_angstrom": 2.94, "mean_angstrom": 3.45, "film_atoms": 9, "film_atoms_near_the_least": 5, "near_means_within_angstrom": 0.35}, "Nb–O": {"least_angstrom": 2.2, "mean_angstrom": 2.74, "film_atoms": 9, "film_atoms_near_the_least": 4, "near_means_within_angstrom": 0.35}, "Nb–Al": {"least_angstrom": 2.87, "mean_angstrom": 3.16, "film_atoms": 9, "film_atoms_near_the_least": 7, "near_means_within_angstrom": 0.35}}, "in_the_top_angstrom_of_a_cell_of_the_bare_face": "8 O, 3 Mg and 4 Al", "area_angstrom2": 65.1, "film_principal_strains": [-0.0003, -0.0575], "angle_as_laid_between_film_shortest_in_plane_bond_and_face_shortest_repeat_degrees": 0.0, "k_mesh": [3, 3, 1], "electron_barrier_with_HSE06_edges_eV": 2.59, "ceramic_HSE06_gap_on_its_mesh_eV": 7.25, "barrier_range_over_the_middle_atoms_eV": 0.51, "barrier_definition": "The bulk's HSE06 conduction edge, lined up on the electrostatic potential at the slab's middle atoms, less the slab's r²SCAN+rVV10 Fermi level. The range is the span of those atoms' line-ups. That span is between single sites of a thin, relaxed slab, and isn't the mean's error. In 173 test designs the innermost atoms alone moved the mean by at most about 0.25 eV.", "bulk_HSE06_and_r2SCAN_edges_seconds_on_16_CPUs": 7, "structure_relaxed_by_PET_MAD": {"cell_angstrom": [[5.706, 5.706, 0.0], [-5.706, 5.706, 0.0], [0.0, 0.0, 27.022]], "elements": ["Mg", "O", "O", "O", "O", "Al", "Al", "Al", "Al", "O", "O", "O", "O", "Mg", "Mg", "O", "O", "O", "O", "Al", "Al", "Al", "Al", "O", "O", "O", "O", "Mg", "Mg", "O", "O", "O", "O", "Al", "Al", "Al", "Al", "O", "O", "O", "O", "Mg", "Mg", "O", "O", "O", "O", "Al", "Al", "Al", "Al", "O", "O", "O", "O", "Mg", "Nb", "Nb", "Nb", "Nb", "Nb", "Nb", "Nb", "Nb", "Nb", "Nb", "Nb", "Nb", "Nb", "Nb", "Nb", "Nb", "Nb", "Nb", "Nb", "Nb", "Nb", "Nb", "Nb", "Nb", "Nb", "Nb", "Nb", "Nb", "Nb", "Nb", "Nb", "Nb", "Nb", "Nb", "Nb", "Nb"], "positions_angstrom": [[-1.418, 1.421, 5.718], [-0.004, 11.315, 5.502], [0.004, 5.427, 5.536], [-0.007, 8.838, 5.535], [0.0, 2.95, 5.5], [-1.391, 9.968, 5.802], [-1.378, 4.291, 5.783], [1.39, 4.299, 5.802], [1.378, 9.973, 5.784], [2.936, 5.534, 5.738], [-2.94, 5.535, 5.719], [2.767, 3.025, 5.738], [-2.769, 3.024, 5.719], [-0.001, 7.133, 6.464], [1.419, 1.432, 5.716], [1.6, 4.295, 7.634], [-4.114, 4.265, 7.608], [4.105, 4.264, 7.634], [-1.593, 4.294, 7.608], [-2.83, 8.56, 7.757], [2.826, 8.565, 7.715], [-2.826, 5.7, 7.714], [2.828, 5.705, 7.757], [-1.541, 7.128, 7.762], [4.064, 7.136, 7.731], [-4.065, 7.128, 7.731], [1.539, 7.137, 7.762], [-0.0, 9.986, 8.686], [-0.0, 4.28, 8.686], [-2.853, 8.351, 9.625], [2.855, 8.435, 9.596], [-2.856, 5.823, 9.58], [2.858, 5.925, 9.66], [-4.294, 7.107, 9.613], [1.408, 7.153, 9.64], [-1.42, 7.105, 9.644], [-1.42, 1.445, 9.605], [-0.046, 2.684, 9.79], [0.023, 8.404, 9.806], [-0.017, 5.861, 9.802], [-0.004, 0.157, 9.852], [2.868, 5.706, 11.672], [-2.774, 4.288, 10.766], [-1.338, 7.166, 11.58], [-1.311, 1.412, 11.715], [1.299, 1.503, 11.587], [1.268, 7.078, 11.621], [-0.004, 5.714, 11.7], [0.091, 11.421, 11.768], [0.06, 8.558, 11.678], [0.006, 2.88, 11.676], [1.35, 4.265, 11.783], [1.316, 9.978, 11.834], [-1.249, 9.927, 11.897], [-1.165, 4.298, 11.894], [2.864, 2.886, 11.611], [4.931, 10.289, 14.221], [3.836, 7.668, 14.036], [8.111, 11.044, 14.61], [3.338, 12.383, 14.117], [1.842, 9.824, 13.972], [6.367, 13.028, 14.319], [7.048, 8.506, 14.372], [0.133, 11.745, 14.717], [4.487, 15.101, 14.178], [6.636, 10.75, 16.777], [5.382, 8.241, 16.731], [4.136, 5.674, 16.802], [4.755, 12.645, 16.662], [3.499, 10.097, 16.639], [2.232, 7.604, 16.7], [2.89, 14.532, 16.728], [1.679, 12.023, 16.791], [0.366, 9.451, 16.727], [5.094, 10.432, 19.192], [3.826, 7.896, 19.192], [8.264, 11.066, 19.192], [3.192, 12.334, 19.192], [1.924, 9.798, 19.192], [6.362, 12.968, 19.192], [6.996, 8.53, 19.192], [0.022, 11.7, 19.192], [4.46, 14.87, 19.192], [6.679, 10.749, 21.522], [5.411, 8.213, 21.522], [4.143, 5.677, 21.522], [4.777, 12.651, 21.522], [3.509, 10.115, 21.522], [2.241, 7.579, 21.522], [2.875, 14.553, 21.522], [1.607, 12.017, 21.522], [0.339, 9.481, 21.522]]}, "structure_relaxed_by_DFT": {"cell_angstrom": [[5.706, 5.706, 0.0], [-5.706, 5.706, 0.0], [0.0, 0.0, 27.022]], "elements": ["Mg", "O", "O", "O", "O", "Al", "Al", "Al", "Al", "O", "O", "O", "O", "Mg", "Mg", "O", "O", "O", "O", "Al", "Al", "Al", "Al", "O", "O", "O", "O", "Mg", "Mg", "O", "O", "O", "O", "Al", "Al", "Al", "Al", "O", "O", "O", "O", "Mg", "Mg", "O", "O", "O", "O", "Al", "Al", "Al", "Al", "O", "O", "O", "O", "Mg", "Nb", "Nb", "Nb", "Nb", "Nb", "Nb", "Nb", "Nb", "Nb", "Nb", "Nb", "Nb", "Nb", "Nb", "Nb", "Nb", "Nb", "Nb", "Nb", "Nb", "Nb", "Nb", "Nb", "Nb", "Nb", "Nb", "Nb", "Nb", "Nb", "Nb", "Nb", "Nb", "Nb", "Nb", "Nb", "Nb"], "positions_angstrom": [[-1.418, 1.421, 5.718], [-0.004, 11.315, 5.502], [0.004, 5.427, 5.536], [-0.007, 8.838, 5.535], [0.0, 2.95, 5.5], [-1.391, 9.968, 5.802], [-1.378, 4.291, 5.783], [1.39, 4.299, 5.802], [1.378, 9.973, 5.784], [2.936, 5.534, 5.738], [-2.94, 5.535, 5.719], [2.767, 3.025, 5.738], [-2.769, 3.024, 5.719], [-0.001, 7.133, 6.464], [1.419, 1.432, 5.716], [1.6, 4.295, 7.634], [-4.114, 4.265, 7.608], [4.105, 4.264, 7.634], [-1.593, 4.294, 7.608], [-2.83, 8.56, 7.757], [2.826, 8.565, 7.715], [-2.826, 5.7, 7.714], [2.828, 5.705, 7.757], [-1.541, 7.128, 7.762], [4.064, 7.136, 7.731], [-4.065, 7.128, 7.731], [1.539, 7.137, 7.762], [0.0, 9.986, 8.686], [0.0, 4.28, 8.686], [-2.85, 8.352, 9.616], [2.855, 8.436, 9.59], [-2.85, 5.825, 9.58], [2.856, 5.925, 9.638], [-4.29, 7.11, 9.618], [1.41, 7.157, 9.645], [-1.416, 7.111, 9.649], [-1.416, 1.447, 9.609], [-0.041, 2.69, 9.772], [0.025, 8.404, 9.795], [-0.013, 5.864, 9.79], [0.001, 0.164, 9.822], [2.888, 5.683, 11.617], [-2.775, 4.286, 10.766], [-1.326, 7.174, 11.574], [-1.313, 1.413, 11.669], [1.301, 1.508, 11.563], [1.28, 7.079, 11.603], [0.004, 5.716, 11.664], [0.081, 11.414, 11.728], [0.052, 8.572, 11.655], [0.005, 2.877, 11.637], [1.356, 4.271, 11.786], [1.307, 9.975, 11.824], [-1.253, 9.946, 11.837], [-1.157, 4.301, 11.868], [2.865, 2.88, 11.607], [4.926, 10.253, 14.17], [3.794, 7.616, 14.003], [8.048, 10.953, 14.476], [3.288, 12.33, 14.131], [1.822, 9.809, 13.957], [6.365, 12.934, 14.281], [6.982, 8.414, 14.374], [0.082, 11.692, 14.67], [4.452, 14.991, 14.242], [6.618, 10.72, 16.715], [5.345, 8.199, 16.694], [4.073, 5.622, 16.759], [4.733, 12.582, 16.643], [3.461, 10.064, 16.613], [2.209, 7.563, 16.649], [2.851, 14.474, 16.701], [1.623, 11.96, 16.743], [0.32, 9.39, 16.683], [5.062, 10.382, 19.119], [3.794, 7.846, 19.119], [8.232, 11.016, 19.119], [3.16, 12.284, 19.119], [1.892, 9.748, 19.119], [6.33, 12.918, 19.119], [6.964, 8.48, 19.119], [-0.01, 11.65, 19.119], [4.428, 14.82, 19.119], [6.647, 10.699, 21.45], [5.379, 8.163, 21.45], [4.111, 5.627, 21.45], [4.745, 12.601, 21.45], [3.477, 10.065, 21.45], [2.209, 7.529, 21.45], [2.843, 14.503, 21.45], [1.575, 11.967, 21.45], [0.307, 9.431, 21.45]]}, "run_times": ["search of a film's placings with PET-MAD (92 atoms): 75 s on 16 vCPUs (AMD EPYC).", "r²SCAN+rVV10 relaxation of a slab, 5 runs (36 to 92 atoms): 23 to 138 s each on 16 vCPUs (AMD EPYC).", "r²SCAN+rVV10 levels of a slab (92 atoms): 47 s on 16 vCPUs (AMD EPYC)."]}